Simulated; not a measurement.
{"formula": "Mn(BF4)2", "space_group": "C2/m", "property": "Bader charges", "method": {"name": "r²SCAN+U+rVV10 (U = 1.7 eV on Mn), with Bader's analysis of the density", "program": "our DFT code", "known_error": "In our tests on over 100 crystals, our DFT code's and VASP's mean charges of an element differed by 0.01 e in the median, and by about 0.3 e at most, in perchlorates, where our DFT code's match a calculation with all the electrons."}, "notes": ["A Bader charge is not an oxidation state: in a salt it's usually smaller, and in an alloy it also counts how the atoms share the space.", "Our own script averages the atoms' charges, and gives any maximum of the density on a bond between two like atoms of a non-metal or metalloid to those atoms.", "The remaining notes are on the crystal's structure and ground state.", "In our tests on five chlorides and bromides, the gap in r²SCAN with a U was up to 1.5 eV too narrow. We have tested no fluoride, whose gap may be several eV too narrow.", "r²SCAN+U+rVV10 can choose the wrong magnetic order, or give one to a crystal that really has none."], "caution": "The crystal's structure or ground state is in some doubt; see the notes after the results.", "values": {"mean_charges_e": {"Mn": 1.71, "B": 2.52, "F": -0.84}, "mean_basin_volumes_Å3": {"Mn": 10.8, "B": 1.0, "F": 13.5}}, "structure": {"cell": {"a": 9.282, "b": 5.396, "c": 5.049, "beta": 105.56}, "sites": [["Mn", "2a", 0, 0, 0], ["B", "4i", 0.2008, 0, 0.6792], ["F", "4i", 0.1595, 0, 0.3875], ["F", "4i", 0.3523, 0, 0.7765], ["F", "8j", 0.1328, 0.206, 0.7723]], "relaxed_in": "r²SCAN+U+rVV10 (U = 1.7 eV on Mn)", "starting_structure": "a calculated one from the Alexandria database"}, "ground_state": {"method": "r²SCAN+U+rVV10", "program": "our DFT code", "energy_above_hull_meV_per_atom": 52, "magnetic_order": "ferromagnetic", "kind_of_order_is_decided_in_this_method": false}, "notes_on_the_results": {"notes": ["The remaining notes are on the crystal's structure and ground state.", "The crystal lies 52 meV per atom above another structure of this formula, a measured one (COD 4331423) in space group Pnma.", "The magnetic order is undecided, since the lowest states are too close to rank with confidence.", "The gap depends on the order: in r²SCAN+U+rVV10 and on the same k-points, another state, with opposed spins and no net moment, has a gap that is 0.10 eV wider."]}, "run_times": {"this_property": ["Our DFT code, r²SCAN+U+rVV10 single point with Bader charges (11 atoms, 336 k-points, spin-polarised): 17 s on 16 vCPUs (AMD EPYC)."]}}